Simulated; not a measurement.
{"formula": "BaMg(CO3)2", "space_group": "R-3m", "property": "point defect", "of": {"defect": "O vacancy"}, "method": {"name": "r²SCAN supercell at one k-point, searched from several starting structures in PBEsol, corrected for its size, and set against HSE06's band edges", "program": "VASP 6.6.1, with our DFT code for the band edges and the permittivity, and pydefect 0.10.1 for the correction", "known_error": "Seven anion vacancies' levels were 0.6 eV from measured ones on average; formation energies were 0.5 eV off for Schottky and Frenkel pairs, nearly all in halides, and a like calculation of neutral oxygen vacancies was 0.8 eV off."}, "notes": ["Charges from +2 to −2 were calculated, in a supercell of 60 atoms whose images lie 9.5 Å apart. There, at one mean-value k-point, away from Γ, VASP relaxed nine defect structures with PBEsol, and then, with r²SCAN, the best at each charge that the defect held. A relaxation stops, often at its first step in the second functional, once it is predicted to gain under 4 meV more in the first or 8 meV in the second, and that gain is counted. One that runs out of steps may have up to 50 meV left. The size correction (after Kumagai and Oba) uses a static permittivity of 6.8 to 9.2 by axis.", "The remaining notes are on the crystal's structure and ground state.", "The gap in r²SCAN is typically 20 to 30% too narrow, by our tests."], "caution": "Some of these results are doubtful; see the notes after them.", "values": {"stable_charges": null, "transition_levels": null, "formation_energy_with_fermi_level_at_valence_band_top_eV": null, "formation_energy_with_fermi_level_in_mid_gap_eV": null}, "structure": {"cell": {"a": 5.034, "c": 16.578}, "sites": [["Ba", "3a", 0, 0, 0], ["Mg", "3b", 0, 0, 0.5], ["C", "6c", 0, 0, 0.2404], ["O", "18h", 0.1471, 0.8529, 0.2426]], "relaxed_in": "r²SCAN", "starting_structure": "a calculated one from the Materials Project"}, "ground_state": {"method": "r²SCAN", "program": "our DFT code", "energy_above_hull_meV_per_atom": 2, "magnetic_order": "none"}, "notes_on_the_results": {"notes": ["The band edges are HSE06's, by our DFT code, 6.0 eV apart. Aligned by the mean electrostatic potential, HSE06's valence-band top lies 0.90 eV below r²SCAN's, and its conduction-band bottom 0.45 eV above r²SCAN's, whose gap is 4.69 eV with the supercell's settings. Unless it is said below, a deep level stays put while those edges move, so its depth changes by that edge's shift.", "The defect's levels aren't settled, since the perfect crystal itself gains by the distortion that the defect sets off.", "What follows is what came out all the same, and none of it is settled. Started from the distortion around one of the defect's states, the perfect supercell falls by 0.13 eV in PBEsol, and each state's energy may hold a gain of that kind. As the Fermi level rises through the gap, the defect's charge goes from +2 to +1, then 0, then −1. (+2/+1) lies 1.80 eV above the valence-band top and 4.24 eV below the conduction-band bottom. (+1/0) lies 2.29 eV above the valence-band top and 3.75 eV below the conduction-band bottom. (0/−1) lies 5.27 eV above the valence-band top and 0.77 eV below the conduction-band bottom.", "At a charge of +2, its nearest C (at first 1.28 Å away) moves about 0.25 Å outwards. At a charge of +1, with one unpaired electron and 93% of the atoms' spin on one C and two O, its nearest C (at first 1.28 Å away) moves about 0.05 Å inwards. At a charge of 0, its nearest C (at first 1.28 Å away) moves about 0.35 Å inwards. At a charge of −1, with one unpaired electron and 57% of the atoms' spin on one C, its nearest C (at first 1.28 Å away) moves about 0.3 Å inwards.", "Formation energy, not settled: 2.23 eV with the Fermi level in mid-gap (−1.86 eV at the valence-band top and 1.46 eV at the conduction-band bottom), under the conditions of growth that favour the defect most, with a chemical potential, counted from the element at 0 K, of −2.55 eV for O, in equilibrium with elemental C, solid MgCO₃ from the Materials Project and solid MgO from the Materials Project. Under the conditions that favour it least, it costs 1.45 eV more. Where the energy is below zero, the defect would form until it had moved the Fermi level. These energies put the crystal 2 meV per atom above its competing phases of other formulas, which is within the functional's error, so it is taken as level with them, which narrows the chemical potentials' range or fixes them.", "At a charge of +1 the defect can capture an electron from the conduction-band bottom, which frees 3.75 eV. Its luminescence isn't settled, since its levels aren't, so these numbers are only for information. The atoms then move, by 5.0 amu^½ Å in mass-weighted distance, and give 1.98 eV to phonons, so the emission peaks at 1.77 eV. Of that relaxation, 0.54 eV is the correction for the cell's size, mostly for the ions' polarisation beyond it. The motion and its forces are only those within the cell. By the forces that set off that motion, the phonons' mean energy is 101 meV, and so the Huang–Rhys factor is 20. That makes the band 1.05 eV wide at half its height in the cold, and 1.08 eV at 300 K. The two states' parabolas cross 0.40 eV up, which is the classical barrier to capture without light. Any error in HSE06's gap passes into these energies.", "Another form of this crystal is 1 meV per atom lower, so this one may be unstable to a distortion that this supercell can't hold."]}, "run_times": {"this_property": ["Our DFT code, r²SCAN single point (10 atoms, 108 k-points): 4 s on 4 vCPUs (AMD EPYC).", "Our DFT code, HSE06 single point (10 atoms, 50 k-points): 10 s on 16 vCPUs (AMD EPYC).", "Our DFT code, r²SCAN single point with band energies (10 atoms, 196 k-points, bands at 4 k-points): 7 s on 4 vCPUs (AMD EPYC).", "Our DFT code, r²SCAN DFPT Γ-point phonons, permittivity and Born charges with their ground state (10 atoms, 108 k-points, further k-points of its own for the field's response): 13 s on 16 vCPUs (AMD EPYC).", "pydefect, finite-size charge corrections, 13 runs: 1 to 3 s each on 4 vCPUs, summing to 26 s.", "Its runs, timed or not, include those on the perfect crystal, and any on an element, but not those behind its hull of competing phases."]}}